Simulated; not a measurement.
{"material": "Mo₃P on Si(111)", "family": "metallic compounds on silicon and germanium", "design": {"semiconductor": "Si", "face": "(111)", "contact": "Mo3P"}, "name": "Mo₃P on Si(111)", "semiconductor": "Si", "semiconductor_face": "(111)", "contact": "Mo3P", "contact_structure": "relaxed from COD 4333614", "contact_space_group": "I-42m", "spin": "none, so any magnetic order is left out", "terminating_element": null, "segregated_element": null, "method": "Periodic cells of alternating semiconductor and contact, each with two interfaces and its own orientation of the contact, which takes the strain. The learned potential PET-MAD chose each cell's endings and arrangement. Our DFT code then relaxed all but the semiconductor's middle in r²SCAN (PAW, 480 eV). A barrier joins r²SCAN's Fermi level to the bulk's HSE06 band edges through the electrostatic potential in that middle, with spin–orbit coupling in the valence edge. It and the interface energy are means of the cell's two interfaces. The interface energy is against the bulk semiconductor and the strained contact, whose strain energy is the learned potential's, at the chemical potentials given, and against the pure element for any added atoms. A relaxation has settled once its forces are under 0.12 eV/Å and the next step promises under 0.03 eV, or once they are under 0.35 eV/Å and two steps have gained under 0.03 eV.", "check_against_measurements": {"summary": "This method failed its comparison with measurements on such contacts. Against published barriers of 12 compound contacts on Si and Ge, half of them sputtered nitrides and most with one reading, it was 0.30 eV off (root mean square). The difference between two contacts was 0.36 eV off, which is worse than the 0.26 eV of predicting none, and had the right sign in only 7 of 18 pairs that differ by 0.2 eV or more. Three of the nitrides, including the worst miss, had an amorphous layer at the interface, which the calculation lacks, but it fails without them too. SiGe and interface energies are unchecked. So these values are this method's, and aren't known to be a real contact's.", "properties": {}}, "notes": ["every interface is clean and at 0 K; the search lets the outer 3 to 4 Å of each crystal mix, which for a reactive metal can take up most or all of the contact, as that may be only 11 Å thick", "the search is short and can miss the lowest arrangement, and the barriers have no image lowering or band bending", "the k-mesh is shifted to leave out the zone's centre, so states at a band's very edge aren't sampled; a negative barrier means that the Fermi level lies in the band, and its size is rough", "VASP supplied the band edges' small steps from the k-mesh to the true extrema, and the spin–orbit shift"], "caution": "Some of these results are doubtful; see the notes after them.", "electron_barrier_eV": 0.5, "hole_barrier_eV": 0.62, "hse06_band_gap_eV": 1.12, "interface_energy_J_per_m2": 0.92, "values_are": "means over the cells", "cells_without_a_result": 0, "barrier_standard_error_eV": 0.07, "barrier_standard_error_is": "from the 0.14 eV by which such a contact's cells usually scatter", "chemical_potentials_against_the_elements_eV": {"Si": 0.0, "Mo": -0.24, "P": -0.72}, "cells": [{"contact_face": "(211)", "contact_strains_percent": [7.0, 0.8], "area_angstrom2": 76.9, "formula": "Mo58P16Si93", "electron_barrier_eV": 0.46, "hole_barrier_eV": 0.66, "interface_energy_J_per_m2": 0.87, "rough_electron_barriers_at_the_semiconductors_upper_and_lower_faces_from_the_field_in_its_middle_eV": [0.38, 0.55], "depth_of_the_deepest_atom_whose_bonding_differs_from_the_bulks_angstrom": 4.0, "k_mesh": [4, 4, 1], "largest_force_eV_per_angstrom": 0.105, "relaxation_settled": true, "thickest_mixed_layer_angstrom": 1.9, "contact_atoms": 74, "contact_atoms_over_3.6_angstrom_from_the_semiconductors": 46, "structure_from_the_learned_potential": {"lattice_angstrom": [[-3.846, -6.662, 0.0], [7.693, -6.662, 0.0], [0.594, -2.624, 37.788]], "species": ["Mo", "Mo", "Mo", "P", "P", "Mo", "P", "Mo", "P", "Mo", "Mo", "Mo", "Mo", "Mo", "Mo", "Mo", "Mo", "Mo", "Si", "Si", "Si", "Si", "Si", "Si", "Si", "Mo", "Si", "Si", "Si", "Si", "Si", "Si", "Si", "Si", "Si", "Si", "Si", "Si", "Si", "Si", "Si", "Si", "Si", "Si", "Si", "Si", "Si", "Si", "Si", "Si", "Si", "Si", "Si", "Si", "Si", "Si", "Si", "Si", "Si", "Si", "Si", "Si", "Si", "Si", "Si", "Si", "Si", "Si", "Si", "Si", "Si", "Si", "Si", "Si", "Si", "Si", "Si", "Si", "Si", "Si", "Si", "Si", "Si", "Si", "Si", "Si", "Si", "Si", "Si", "Si", "Si", "Si", "Si", "Si", "Si", "Si", "Si", "Si", "Si", "Si", "Si", "Si", "Mo", "Si", "Si", "Si", "Si", "Si", "Si", "Si", "Si", "Si", "Si", "Mo", "Mo", "Mo", "Mo", "Mo", "Mo", "Mo", "Mo", "Mo", "P", "P", "Mo", "Mo", "P", "P", "Mo", "Mo", "Mo", "Mo", "Mo", "Mo", "Mo", "Mo", "Mo", "Mo", "P", "P", "Mo", "P", "Mo", "P", "Mo", "Mo", "Mo", "Mo", "Mo", "Mo", "Mo", "Mo", "Mo", "Mo", "P", "P", "Mo", "P", "Mo", "P", "Mo", "Mo", "Mo", "Mo", "Mo", "Mo", "Mo"], "cartesian_positions_angstrom": [[0.316, -8.559, -15.282], [0.053, -2.619, -15.227], [2.266, -6.774, -14.79], [-1.984, -7.475, -14.798], [6.373, -5.472, -14.488], [3.139, -9.634, -14.499], [1.097, -4.644, -14.104], [4.11, -4.578, -14.02], [5.594, -9.389, -13.869], [-2.744, -5.214, -13.73], [-0.448, -0.802, -13.237], [-0.325, -6.504, -13.236], [2.218, -2.55, -13.106], [1.462, -8.638, -12.856], [4.237, -7.425, -12.766], [-0.294, -3.598, -12.374], [2.231, -11.562, -12.161], [1.999, -5.596, -12.031], [3.905, -9.771, -11.902], [-2.223, -7.1, -11.735], [3.806, -3.802, -11.606], [6.078, -8.222, -11.197], [-0.286, -5.511, -10.815], [2.576, -7.659, -10.737], [1.597, -3.337, -10.685], [-0.023, -7.946, -10.772], [4.33, -6.028, -10.644], [7.408, -6.361, -10.605], [-1.989, -3.764, -10.452], [1.884, -9.869, -10.321], [0.012, -6.665, -8.415], [1.888, -3.296, -8.32], [3.883, -6.607, -8.337], [0.006, 0.03, -8.267], [-1.925, -3.374, -8.168], [1.924, -10.004, -8.036], [-0.034, -8.85, -7.481], [1.918, -5.542, -7.533], [-0.007, -2.197, -7.481], [3.873, -8.835, -7.463], [-1.886, -5.601, -7.444], [5.791, -5.582, -7.413], [0.0, -2.221, -5.104], [5.77, -5.552, -5.104], [0.0, -8.883, -5.104], [-1.923, -5.552, -5.104], [3.846, -8.883, -5.104], [1.923, -5.552, -5.104], [-1.923, -7.773, -4.318], [3.846, -11.104, -4.318], [1.923, -7.773, -4.318], [0.0, -4.442, -4.318], [5.77, -7.773, -4.318], [3.846, -4.442, -4.318], [-1.923, -7.773, -1.963], [3.846, -11.104, -1.963], [1.923, -7.773, -1.963], [0.0, -4.442, -1.963], [5.77, -7.773, -1.963], [3.846, -4.442, -1.963], [0.0, -6.662, -1.178], [5.77, -9.993, -1.178], [3.846, -6.662, -1.178], [1.923, -3.331, -1.178], [0.0, 0.0, -1.178], [1.923, -9.993, -1.178], [0.0, -6.662, 1.178], [5.77, -9.993, 1.178], [3.846, -6.662, 1.178], [1.923, -3.331, 1.178], [0.0, 0.0, 1.178], [1.923, -9.993, 1.178], [1.923, -5.552, 1.963], [0.0, -2.221, 1.963], [5.77, -5.552, 1.963], [0.0, -8.883, 1.963], [-1.923, -5.552, 1.963], [3.846, -8.883, 1.963], [1.923, -5.552, 4.318], [0.0, -2.221, 4.318], [5.77, -5.552, 4.318], [0.0, -8.883, 4.318], [-1.923, -5.552, 4.318], [3.846, -8.883, 4.318], [3.846, -4.442, 5.104], [-1.923, -7.773, 5.104], [3.846, -11.104, 5.104], [1.923, -7.773, 5.104], [0.0, -4.442, 5.104], [5.77, -7.773, 5.104], [0.046, -4.452, 7.418], [3.817, -11.084, 7.421], [1.978, -7.769, 7.43], [5.724, -7.724, 7.484], [-1.928, -7.846, 7.497], [3.843, -4.46, 7.522], [-1.913, -3.327, 8.004], [-3.833, -6.651, 8.182], [-0.018, -6.658, 8.217], [1.922, -9.993, 8.338], [1.923, -3.417, 8.383], [3.827, -6.65, 8.445], [1.818, -7.701, 9.911], [-1.984, -3.635, 10.245], [-3.497, -6.433, 10.468], [-0.096, -6.088, 10.509], [1.927, -4.078, 10.727], [2.119, -10.12, 10.77], [0.719, -2.006, 11.075], [3.591, -6.62, 11.129], [0.098, -8.535, 11.478], [4.963, -8.676, 11.836], [5.876, -5.794, 11.827], [4.179, -11.144, 11.932], [-0.437, -4.0, 12.092], [4.002, -4.294, 12.21], [-1.628, -6.82, 12.269], [1.504, -5.995, 12.496], [7.139, -7.614, 12.967], [2.362, -8.848, 12.978], [1.906, -2.896, 13.148], [4.337, -6.935, 13.666], [0.115, -7.652, 13.785], [-2.98, -5.657, 13.988], [5.138, -9.787, 14.108], [2.425, -11.381, 14.25], [2.973, -4.929, 14.292], [-0.132, -2.835, 14.612], [-0.599, -5.342, 14.622], [-2.118, -7.691, 15.079], [0.494, -9.615, 15.132], [1.807, -6.835, 15.31], [6.399, -7.398, 15.533], [3.526, -8.858, 15.789], [1.558, -3.95, 16.062], [4.206, -5.895, 16.22], [4.488, -11.83, 16.324], [-1.287, -3.333, 16.777], [2.191, -10.799, 16.696], [-0.963, -8.686, 17.005], [-0.496, -6.18, 17.089], [5.154, -7.932, 17.477], [0.634, -1.131, 17.566], [1.984, -5.861, 17.682], [1.391, -8.37, 17.684], [3.856, -3.997, 18.134], [6.418, -5.971, 18.369], [3.843, -9.848, 18.434], [0.794, -3.781, 18.62], [-2.047, -5.214, 18.886], [3.62, -6.968, 19.151], [6.23, -8.946, 19.432], [-1.185, -8.181, 19.411], [0.782, -6.327, 19.848], [-3.455, -7.08, 19.947], [4.939, -5.035, 20.121], [1.596, -9.181, 20.205], [-0.488, -4.264, 20.614], [2.718, -4.106, 20.62], [4.042, -8.877, 20.841], [3.467, -11.393, 20.846], [5.865, -7.034, 21.32], [0.802, -2.275, 21.554], [-1.754, -6.204, 21.578], [2.871, -6.752, 21.7], [0.068, -8.183, 21.97], [5.667, -9.984, 22.348]]}, "structure_relaxed_in_r2scan": {"lattice_angstrom": [[-3.846, -6.662, 0.0], [7.693, -6.662, 0.0], [0.575, -2.569, 37.799]], "species": ["Mo", "Mo", "Mo", "P", "P", "Mo", "P", "Mo", "P", "Mo", "Mo", "Mo", "Mo", "Mo", "Mo", "Mo", "Mo", "Mo", "Si", "Si", "Si", "Si", "Si", "Si", "Si", "Mo", "Si", "Si", "Si", "Si", "Si", "Si", "Si", "Si", "Si", "Si", "Si", "Si", "Si", "Si", "Si", "Si", "Si", "Si", "Si", "Si", "Si", "Si", "Si", "Si", "Si", "Si", "Si", "Si", "Si", "Si", "Si", "Si", "Si", "Si", "Si", "Si", "Si", "Si", "Si", "Si", "Si", "Si", "Si", "Si", "Si", "Si", "Si", "Si", "Si", "Si", "Si", "Si", "Si", "Si", "Si", "Si", "Si", "Si", "Si", "Si", "Si", "Si", "Si", "Si", "Si", "Si", "Si", "Si", "Si", "Si", "Si", "Si", "Si", "Si", "Si", "Si", "Mo", "Si", "Si", "Si", "Si", "Si", "Si", "Si", "Si", "Si", "Si", "Mo", "Mo", "Mo", "Mo", "Mo", "Mo", "Mo", "Mo", "Mo", "P", "P", "Mo", "Mo", "P", "P", "Mo", "Mo", "Mo", "Mo", "Mo", "Mo", "Mo", "Mo", "Mo", "Mo", "P", "P", "Mo", "P", "Mo", "P", "Mo", "Mo", "Mo", "Mo", "Mo", "Mo", "Mo", "Mo", "Mo", "Mo", "P", "P", "Mo", "P", "Mo", "P", "Mo", "Mo", "Mo", "Mo", "Mo", "Mo", "Mo"], "cartesian_positions_angstrom": [[0.299, -8.561, -15.312], [0.083, -2.631, -15.269], [2.255, -6.804, -14.832], [-2.029, -7.476, -14.812], [6.392, -5.422, -14.534], [3.157, -9.638, -14.473], [1.154, -4.616, -14.163], [4.087, -4.556, -13.99], [5.612, -9.367, -13.923], [-2.73, -5.175, -13.812], [-0.457, -0.756, -13.294], [-0.311, -6.472, -13.301], [2.243, -2.513, -13.114], [1.438, -8.574, -12.871], [4.22, -7.363, -12.826], [-0.287, -3.589, -12.461], [2.194, -11.512, -12.185], [2.018, -5.518, -12.069], [3.802, -9.653, -11.821], [-2.231, -7.017, -11.804], [3.804, -3.753, -11.572], [6.07, -8.191, -11.259], [-0.309, -5.461, -10.907], [2.509, -7.596, -10.774], [1.547, -3.32, -10.708], [-0.044, -7.85, -10.814], [4.3, -6.027, -10.676], [7.39, -6.349, -10.619], [-1.993, -3.698, -10.513], [1.881, -9.792, -10.296], [0.038, -6.728, -8.409], [1.891, -3.308, -8.33], [3.891, -6.587, -8.348], [0.018, 0.019, -8.272], [-1.942, -3.398, -8.19], [1.931, -9.998, -8.015], [-0.037, -8.871, -7.447], [1.906, -5.555, -7.525], [-0.017, -2.212, -7.492], [3.88, -8.828, -7.466], [-1.862, -5.625, -7.457], [5.806, -5.58, -7.414], [0.0, -2.221, -5.104], [5.77, -5.552, -5.104], [0.0, -8.883, -5.104], [-1.923, -5.552, -5.104], [3.846, -8.883, -5.104], [1.923, -5.552, -5.104], [-1.923, -7.773, -4.318], [3.846, -11.104, -4.318], [1.923, -7.773, -4.318], [0.0, -4.442, -4.318], [5.77, -7.773, -4.318], [3.846, -4.442, -4.318], [-1.923, -7.773, -1.963], [3.846, -11.104, -1.963], [1.923, -7.773, -1.963], [0.0, -4.442, -1.963], [5.77, -7.773, -1.963], [3.846, -4.442, -1.963], [0.0, -6.662, -1.178], [5.77, -9.993, -1.178], [3.846, -6.662, -1.178], [1.923, -3.331, -1.178], [0.0, 0.0, -1.178], [1.923, -9.993, -1.178], [0.0, -6.662, 1.178], [5.77, -9.993, 1.178], [3.846, -6.662, 1.178], [1.923, -3.331, 1.178], [0.0, 0.0, 1.178], [1.923, -9.993, 1.178], [1.923, -5.552, 1.963], [0.0, -2.221, 1.963], [5.77, -5.552, 1.963], [0.0, -8.883, 1.963], [-1.923, -5.552, 1.963], [3.846, -8.883, 1.963], [1.923, -5.552, 4.318], [0.0, -2.221, 4.318], [5.77, -5.552, 4.318], [0.0, -8.883, 4.318], [-1.923, -5.552, 4.318], [3.846, -8.883, 4.318], [3.846, -4.442, 5.104], [-1.923, -7.773, 5.104], [3.846, -11.104, 5.104], [1.923, -7.773, 5.104], [0.0, -4.442, 5.104], [5.77, -7.773, 5.104], [0.064, -4.467, 7.419], [3.829, -11.081, 7.433], [2.017, -7.786, 7.419], [5.725, -7.716, 7.489], [-1.905, -7.849, 7.507], [3.862, -4.467, 7.521], [-1.889, -3.323, 8.019], [-3.825, -6.656, 8.195], [0.01, -6.67, 8.228], [1.932, -10.0, 8.36], [1.938, -3.425, 8.4], [3.821, -6.659, 8.435], [1.841, -7.699, 9.925], [-1.935, -3.63, 10.262], [-3.456, -6.44, 10.487], [-0.083, -6.103, 10.511], [1.947, -4.149, 10.741], [2.183, -10.117, 10.774], [0.764, -2.032, 11.065], [3.615, -6.639, 11.116], [0.125, -8.564, 11.452], [4.981, -8.616, 11.801], [5.933, -5.77, 11.768], [4.252, -11.096, 11.95], [-0.402, -4.006, 12.122], [4.062, -4.324, 12.192], [-1.611, -6.829, 12.278], [1.512, -6.044, 12.503], [7.147, -7.606, 12.904], [2.379, -8.876, 13.031], [1.98, -2.892, 13.118], [4.379, -6.908, 13.69], [0.111, -7.689, 13.785], [-3.025, -5.662, 13.966], [5.172, -9.724, 14.056], [2.407, -11.447, 14.216], [2.959, -4.954, 14.252], [-0.085, -2.863, 14.535], [-0.642, -5.356, 14.612], [-2.14, -7.681, 15.054], [0.494, -9.649, 15.117], [1.744, -6.84, 15.311], [6.53, -7.39, 15.52], [3.474, -8.905, 15.756], [1.57, -3.955, 16.026], [4.2, -5.931, 16.194], [4.486, -11.824, 16.314], [-1.282, -3.327, 16.718], [2.164, -10.824, 16.676], [-0.971, -8.663, 16.944], [-0.486, -6.16, 17.108], [5.142, -7.931, 17.405], [0.637, -1.156, 17.594], [2.013, -5.846, 17.65], [1.369, -8.359, 17.675], [3.86, -3.96, 18.095], [6.372, -5.985, 18.347], [3.827, -9.833, 18.428], [0.807, -3.761, 18.583], [-2.102, -5.208, 18.866], [3.599, -6.974, 19.105], [6.186, -8.94, 19.4], [-1.217, -8.131, 19.389], [0.758, -6.294, 19.808], [-3.515, -7.046, 19.955], [4.888, -5.009, 20.082], [1.591, -9.152, 20.212], [-0.517, -4.238, 20.571], [2.665, -4.095, 20.615], [4.051, -8.869, 20.823], [3.42, -11.39, 20.856], [5.857, -7.001, 21.303], [0.767, -2.27, 21.5], [-1.761, -6.175, 21.537], [2.927, -6.706, 21.608], [0.027, -8.181, 21.933], [5.678, -9.962, 22.325]]}}, {"contact_face": "(211)", "contact_strains_percent": [7.0, 0.8], "area_angstrom2": 76.9, "formula": "Mo47P14Si89", "electron_barrier_eV": 0.45, "hole_barrier_eV": 0.67, "interface_energy_J_per_m2": 0.87, "rough_electron_barriers_at_the_semiconductors_upper_and_lower_faces_from_the_field_in_its_middle_eV": [0.5, 0.4], "k_mesh": [4, 4, 1], "largest_force_eV_per_angstrom": 0.071, "relaxation_settled": true, "thickest_mixed_layer_angstrom": 1.3, "contact_atoms": 61, "contact_atoms_over_3.6_angstrom_from_the_semiconductors": 32, "structure_from_the_learned_potential": {"lattice_angstrom": [[-3.846, -6.662, 0.0], [7.693, -6.662, 0.0], [1.094, -1.27, 34.533]], "species": ["Mo", "Mo", "Mo", "P", "P", "Mo", "P", "Mo", "P", "Mo", "Mo", "Mo", "Mo", "Mo", "Mo", "Mo", "Mo", "Mo", "Si", "Si", "Si", "Si", "Si", "Si", "Si", "Si", "Si", "Si", "Mo", "Si", "Si", "Si", "Si", "Si", "Si", "Si", "Si", "Si", "Si", "Si", "Si", "Si", "Si", "Si", "Si", "Si", "Si", "Si", "Si", "Si", "Si", "Si", "Si", "Si", "Si", "Si", "Si", "Si", "Si", "Si", "Si", "Si", "Si", "Si", "Si", "Si", "Si", "Si", "Si", "Si", "Si", "Si", "Si", "Si", "Si", "Si", "Si", "Si", "Si", "Si", "Si", "Si", "Si", "Si", "Si", "Si", "Si", "Si", "Si", "Si", "Si", "Si", "Si", "Si", "Si", "Si", "Si", "Si", "Si", "Si", "Si", "Si", "Si", "Si", "Si", "Si", "Si", "Si", "P", "Mo", "P", "Mo", "Mo", "Mo", "Mo", "Mo", "Mo", "Mo", "Mo", "Mo", "P", "Mo", "Mo", "P", "P", "Mo", "P", "Mo", "Mo", "Mo", "Mo", "Mo", "Mo", "Mo", "Mo", "Mo", "Mo", "P", "P", "Mo", "P", "Mo", "P", "Mo", "Mo", "Mo", "Mo", "Mo", "Mo", "Mo"], "cartesian_positions_angstrom": [[-0.028, -4.461, -15.293], [4.037, -3.691, -15.29], [-1.989, -6.277, -14.861], [2.256, -5.615, -14.726], [5.4, -7.625, -14.502], [4.871, -10.106, -14.435], [-0.806, -8.357, -14.15], [-0.067, -1.911, -14.05], [2.372, -10.318, -13.884], [3.041, -7.877, -13.755], [4.558, -5.561, -13.456], [1.813, -3.758, -13.218], [0.488, -6.412, -13.168], [3.726, -12.422, -12.988], [-1.28, -4.556, -12.548], [0.597, -9.304, -12.404], [-1.922, -7.484, -12.198], [5.682, -8.157, -12.092], [4.114, -10.12, -11.868], [0.256, -2.603, -11.597], [3.369, -4.816, -11.433], [1.864, -7.391, -11.349], [5.771, -5.643, -11.232], [0.003, -0.336, -10.682], [-0.612, -6.317, -10.666], [2.589, -2.66, -10.696], [2.129, -10.026, -10.546], [4.008, -7.122, -10.513], [1.12, -4.676, -10.494], [-1.58, -3.4, -10.353], [1.894, -3.312, -8.348], [-0.01, -6.581, -8.325], [-0.005, -0.018, -8.315], [3.907, -6.713, -8.206], [1.946, -9.987, -8.22], [-1.912, -3.352, -8.09], [1.968, -5.546, -7.542], [-0.001, -8.854, -7.539], [5.798, -5.556, -7.463], [-1.942, -5.589, -7.446], [0.02, -2.203, -7.436], [3.843, -8.894, -7.41], [0.0, -2.221, -5.104], [5.77, -5.552, -5.104], [0.0, -8.883, -5.104], [-1.923, -5.552, -5.104], [3.846, -8.883, -5.104], [1.923, -5.552, -5.104], [-1.923, -7.773, -4.318], [3.846, -11.104, -4.318], [1.923, -7.773, -4.318], [0.0, -4.442, -4.318], [5.77, -7.773, -4.318], [3.846, -4.442, -4.318], [-1.923, -7.773, -1.963], [3.846, -11.104, -1.963], [1.923, -7.773, -1.963], [0.0, -4.442, -1.963], [5.77, -7.773, -1.963], [3.846, -4.442, -1.963], [0.0, -6.662, -1.178], [5.77, -9.993, -1.178], [3.846, -6.662, -1.178], [1.923, -3.331, -1.178], [0.0, 0.0, -1.178], [1.923, -9.993, -1.178], [0.0, -6.662, 1.178], [5.77, -9.993, 1.178], [3.846, -6.662, 1.178], [1.923, -3.331, 1.178], [0.0, 0.0, 1.178], [1.923, -9.993, 1.178], [1.923, -5.552, 1.963], [0.0, -2.221, 1.963], [5.77, -5.552, 1.963], [0.0, -8.883, 1.963], [-1.923, -5.552, 1.963], [3.846, -8.883, 1.963], [1.923, -5.552, 4.318], [0.0, -2.221, 4.318], [5.77, -5.552, 4.318], [0.0, -8.883, 4.318], [-1.923, -5.552, 4.318], [3.846, -8.883, 4.318], [3.846, -4.442, 5.104], [-1.923, -7.773, 5.104], [3.846, -11.104, 5.104], [1.923, -7.773, 5.104], [0.0, -4.442, 5.104], [5.77, -7.773, 5.104], [1.907, -7.734, 7.428], [3.817, -11.129, 7.436], [-1.925, -7.759, 7.447], [-0.026, -4.465, 7.463], [3.803, -4.387, 7.521], [5.851, -7.78, 7.524], [3.876, -6.673, 8.145], [5.73, -10.046, 8.17], [1.93, -9.942, 8.185], [1.828, -3.286, 8.298], [-0.024, -6.696, 8.354], [-3.747, -6.631, 8.39], [3.639, -7.274, 10.369], [-0.128, -8.061, 10.368], [-2.196, -4.005, 10.446], [1.972, -9.471, 10.488], [1.375, -3.131, 10.647], [-2.783, -6.4, 10.674], [2.435, -5.34, 10.948], [-0.188, -5.534, 11.104], [5.984, -7.432, 11.408], [2.784, -11.681, 11.41], [4.102, -9.156, 11.861], [3.903, -3.532, 11.962], [1.55, -7.443, 12.112], [-0.695, -2.872, 12.177], [-1.73, -7.971, 12.283], [4.23, -6.205, 12.725], [-2.486, -5.01, 12.965], [1.591, -4.379, 13.035], [-0.246, -6.18, 13.482], [7.109, -6.857, 13.486], [2.438, -10.676, 13.718], [3.041, -8.173, 13.859], [0.652, -2.29, 14.108], [5.231, -9.112, 14.334], [3.822, -4.336, 14.403], [0.527, -8.529, 14.411], [1.99, -6.214, 14.918], [-0.619, -4.266, 15.078], [-1.914, -7.067, 15.104], [5.026, -6.436, 15.284], [3.998, -11.686, 15.548], [2.151, -3.259, 15.881], [-0.443, -1.305, 16.136], [3.102, -8.735, 16.171], [1.173, -10.573, 16.564], [5.386, -9.843, 16.692], [0.863, -5.205, 16.868], [0.384, -7.708, 16.927], [6.285, -5.956, 17.293], [3.095, -6.145, 17.407], [-2.094, -7.997, 17.511], [-1.514, -5.504, 17.573], [-0.098, -3.215, 18.025], [5.003, -7.929, 18.252], [3.702, -10.706, 18.318], [2.911, -3.454, 18.394], [1.908, -8.705, 18.745], [0.121, -0.26, 19.021]]}, "structure_relaxed_in_r2scan": {"lattice_angstrom": [[-3.846, -6.662, 0.0], [7.693, -6.662, 0.0], [1.118, -1.322, 34.567]], "species": ["Mo", "Mo", "Mo", "P", "P", "Mo", "P", "Mo", "P", "Mo", "Mo", "Mo", "Mo", "Mo", "Mo", "Mo", "Mo", "Mo", "Si", "Si", "Si", "Si", "Si", "Si", "Si", "Si", "Si", "Si", "Mo", "Si", "Si", "Si", "Si", "Si", "Si", "Si", "Si", "Si", "Si", "Si", "Si", "Si", "Si", "Si", "Si", "Si", "Si", "Si", "Si", "Si", "Si", "Si", "Si", "Si", "Si", "Si", "Si", "Si", "Si", "Si", "Si", "Si", "Si", "Si", "Si", "Si", "Si", "Si", "Si", "Si", "Si", "Si", "Si", "Si", "Si", "Si", "Si", "Si", "Si", "Si", "Si", "Si", "Si", "Si", "Si", "Si", "Si", "Si", "Si", "Si", "Si", "Si", "Si", "Si", "Si", "Si", "Si", "Si", "Si", "Si", "Si", "Si", "Si", "Si", "Si", "Si", "Si", "Si", "P", "Mo", "P", "Mo", "Mo", "Mo", "Mo", "Mo", "Mo", "Mo", "Mo", "Mo", "P", "Mo", "Mo", "P", "P", "Mo", "P", "Mo", "Mo", "Mo", "Mo", "Mo", "Mo", "Mo", "Mo", "Mo", "Mo", "P", "P", "Mo", "P", "Mo", "P", "Mo", "Mo", "Mo", "Mo", "Mo", "Mo", "Mo"], "cartesian_positions_angstrom": [[-0.026, -4.511, -15.283], [4.024, -3.699, -15.29], [-2.007, -6.258, -14.863], [2.265, -5.645, -14.701], [5.449, -7.615, -14.504], [4.898, -10.08, -14.423], [-0.84, -8.384, -14.195], [-0.037, -1.958, -14.026], [2.36, -10.321, -13.885], [3.041, -7.881, -13.798], [4.58, -5.572, -13.447], [1.814, -3.754, -13.238], [0.457, -6.434, -13.218], [3.664, -12.437, -13.08], [-1.307, -4.597, -12.526], [0.582, -9.333, -12.431], [-1.934, -7.529, -12.216], [5.682, -8.183, -12.093], [4.158, -10.171, -11.802], [0.241, -2.623, -11.586], [3.331, -4.814, -11.475], [1.858, -7.4, -11.434], [5.783, -5.646, -11.251], [0.015, -0.299, -10.742], [-0.613, -6.376, -10.672], [2.545, -2.702, -10.723], [2.106, -10.011, -10.559], [3.986, -7.14, -10.544], [1.088, -4.692, -10.516], [-1.533, -3.478, -10.318], [1.874, -3.31, -8.339], [-0.022, -6.582, -8.337], [-0.015, 0.005, -8.348], [3.881, -6.686, -8.236], [1.942, -9.975, -8.233], [-1.92, -3.339, -8.073], [1.951, -5.532, -7.527], [-0.01, -8.851, -7.534], [5.786, -5.547, -7.47], [-1.948, -5.582, -7.442], [0.017, -2.181, -7.438], [3.836, -8.87, -7.413], [0.0, -2.221, -5.104], [5.77, -5.552, -5.104], [0.0, -8.883, -5.104], [-1.923, -5.552, -5.104], [3.846, -8.883, -5.104], [1.923, -5.552, -5.104], [-1.923, -7.773, -4.318], [3.846, -11.104, -4.318], [1.923, -7.773, -4.318], [0.0, -4.442, -4.318], [5.77, -7.773, -4.318], [3.846, -4.442, -4.318], [-1.923, -7.773, -1.963], [3.846, -11.104, -1.963], [1.923, -7.773, -1.963], [0.0, -4.442, -1.963], [5.77, -7.773, -1.963], [3.846, -4.442, -1.963], [0.0, -6.662, -1.178], [5.77, -9.993, -1.178], [3.846, -6.662, -1.178], [1.923, -3.331, -1.178], [0.0, 0.0, -1.178], [1.923, -9.993, -1.178], [0.0, -6.662, 1.178], [5.77, -9.993, 1.178], [3.846, -6.662, 1.178], [1.923, -3.331, 1.178], [0.0, 0.0, 1.178], [1.923, -9.993, 1.178], [1.923, -5.552, 1.963], [0.0, -2.221, 1.963], [5.77, -5.552, 1.963], [0.0, -8.883, 1.963], [-1.923, -5.552, 1.963], [3.846, -8.883, 1.963], [1.923, -5.552, 4.318], [0.0, -2.221, 4.318], [5.77, -5.552, 4.318], [0.0, -8.883, 4.318], [-1.923, -5.552, 4.318], [3.846, -8.883, 4.318], [3.846, -4.442, 5.104], [-1.923, -7.773, 5.104], [3.846, -11.104, 5.104], [1.923, -7.773, 5.104], [0.0, -4.442, 5.104], [5.77, -7.773, 5.104], [1.926, -7.737, 7.407], [3.817, -11.125, 7.436], [-1.921, -7.781, 7.428], [-0.026, -4.484, 7.485], [3.811, -4.385, 7.531], [5.852, -7.78, 7.523], [3.88, -6.669, 8.165], [5.725, -10.048, 8.199], [1.944, -9.926, 8.206], [1.83, -3.297, 8.311], [-0.015, -6.741, 8.336], [-3.737, -6.636, 8.363], [3.618, -7.267, 10.387], [-0.087, -7.933, 10.456], [-2.234, -4.074, 10.435], [1.985, -9.36, 10.492], [1.364, -3.107, 10.662], [-2.867, -6.441, 10.697], [2.438, -5.272, 10.98], [-0.184, -5.442, 11.221], [5.975, -7.281, 11.371], [2.914, -11.507, 11.461], [4.173, -9.104, 11.915], [3.953, -3.424, 11.999], [1.657, -7.382, 12.155], [-0.804, -2.806, 12.106], [-1.771, -7.95, 12.32], [4.255, -6.077, 12.679], [-2.52, -5.066, 12.988], [1.585, -4.34, 13.078], [-0.21, -6.176, 13.55], [7.066, -6.875, 13.523], [2.487, -10.63, 13.785], [3.227, -8.107, 13.901], [0.555, -2.306, 14.095], [5.398, -9.209, 14.408], [3.815, -4.24, 14.395], [0.614, -8.451, 14.445], [2.047, -6.194, 14.921], [-0.582, -4.327, 15.157], [-1.914, -7.088, 15.11], [4.918, -6.437, 15.219], [3.959, -11.697, 15.61], [2.145, -3.188, 15.831], [-0.471, -1.322, 16.159], [3.131, -8.76, 16.203], [1.17, -10.556, 16.58], [5.404, -9.878, 16.779], [1.008, -5.192, 16.91], [0.438, -7.654, 16.964], [6.197, -5.995, 17.256], [3.217, -6.195, 17.486], [-2.1, -7.974, 17.511], [-1.44, -5.493, 17.613], [-0.062, -3.247, 18.058], [5.045, -7.967, 18.3], [3.68, -10.766, 18.346], [2.828, -3.472, 18.353], [1.886, -8.789, 18.74], [0.092, -0.213, 18.97]]}}, {"contact_face": "(110)", "contact_strains_percent": [6.5, -3.8], "area_angstrom2": 102.5, "formula": "Mo70P25Si126", "electron_barrier_eV": 0.48, "hole_barrier_eV": 0.64, "interface_energy_J_per_m2": 0.99, "k_mesh": [4, 4, 1], "largest_force_eV_per_angstrom": 0.083, "relaxation_settled": true, "thickest_mixed_layer_angstrom": 0.4, "contact_atoms": 95, "contact_atoms_over_3.6_angstrom_from_the_semiconductors": 61, "structure_from_the_learned_potential": {"lattice_angstrom": [[-1.923, 9.993, 0.0], [-9.616, -3.331, 0.0], [-0.578, 1.515, 37.945]], "species": ["Mo", "Mo", "Mo", "Mo", "Mo", "Mo", "Mo", "Mo", "Mo", "P", "P", "P", "P", "P", "P", "Mo", "Mo", "Mo", "Mo", "Mo", "Mo", "Si", "Mo", "Mo", "Mo", "Mo", "Mo", "Mo", "Mo", "Mo", "Si", "Si", "Si", "Si", "Si", "Si", "Si", "Si", "Si", "Si", "Si", "Si", "Si", "Si", "Si", "Si", "Si", "Si", "Si", "Si", "Si", "Si", "Si", "Si", "Si", "Si", "Si", "Si", "Si", "Si", "Si", "Si", "Si", "Si", "Si", "Si", "Si", "Si", "Si", "Si", "Si", "Si", "Si", "Si", "Si", "Si", "Si", "Si", "Si", "Si", "Si", "Si", "Si", "Si", "Si", "Si", "Si", "Si", "Si", "Si", "Si", "Si", "Si", "Si", "Si", "Si", "Si", "Si", "Si", "Si", "Si", "Si", "Si", "Si", "Si", "Si", "Si", "Si", "Si", "Si", "Si", "Si", "Si", "Si", "Si", "Si", "Si", "Si", "Si", "Si", "Si", "Si", "Si", "Si", "Si", "Si", "Si", "Si", "Si", "Si", "Si", "Si", "Si", "Si", "Si", "Si", "Si", "Si", "Si", "Si", "Si", "Si", "Si", "Si", "Si", "Si", "Si", "Si", "Si", "Si", "Si", "Si", "Si", "Si", "Si", "Mo", "Mo", "P", "P", "P", "P", "P", "P", "P", "Mo", "Mo", "Mo", "Mo", "Mo", "Mo", "Mo", "Mo", "Mo", "Mo", "Mo", "Mo", "Mo", "Mo", "Mo", "Mo", "Mo", "Mo", "P", "P", "P", "P", "P", "P", "Mo", "Mo", "Mo", "Mo", "Mo", "Mo", "Mo", "Mo", "Mo", "Mo", "Mo", "Mo", "Mo", "Mo", "Mo", "Mo", "Mo", "Mo", "P", "P", "P", "P", "P", "P", "Mo", "Mo", "Mo", "Mo", "Mo", "Mo", "Mo", "Mo", "Mo"], "cartesian_positions_angstrom": [[-10.215, -0.106, -15.316], [-7.643, 4.261, -15.304], [-5.146, 8.803, -15.203], [-6.371, 1.829, -15.124], [-8.788, -2.454, -15.006], [-5.85, -1.273, -14.917], [-3.493, 3.113, -14.85], [-3.652, 6.475, -14.832], [-10.304, 4.324, -14.841], [-5.306, 4.638, -14.785], [-2.832, 8.816, -14.554], [-1.474, 5.347, -14.531], [-7.906, -0.059, -14.491], [-8.681, 6.288, -14.366], [-4.29, 0.802, -14.232], [-1.809, 1.015, -13.945], [-6.315, 6.459, -13.692], [-8.768, 2.048, -13.622], [-6.153, 3.407, -12.942], [-1.727, 3.688, -12.796], [-11.076, 6.15, -12.732], [-4.576, -1.401, -12.569], [-6.214, 0.529, -12.587], [-9.161, -0.888, -12.555], [-8.54, 4.659, -12.447], [-4.02, 8.268, -12.395], [-4.018, 5.099, -12.338], [-6.935, -2.331, -12.312], [-1.569, 6.582, -12.317], [-3.817, 2.104, -12.124], [-1.542, 0.974, -11.536], [-6.265, 5.509, -11.379], [-7.613, 2.354, -11.306], [-9.762, 1.316, -11.25], [-3.653, -0.06, -10.813], [-7.626, -0.194, -10.629], [-2.16, 8.432, -10.647], [-8.868, -2.569, -10.537], [-5.218, 3.368, -10.544], [-2.72, 3.697, -10.519], [-3.704, 6.659, -10.506], [-9.542, 3.63, -10.418], [-8.208, 6.268, -10.408], [-3.841, -0.061, -8.408], [-9.574, -3.259, -8.336], [-1.986, 3.39, -8.289], [-7.68, -0.03, -8.274], [-5.733, 3.329, -8.252], [-3.826, 6.666, -8.186], [-7.741, 6.607, -8.158], [-9.609, 3.364, -8.13], [-1.948, 1.12, -7.566], [-5.734, 1.08, -7.52], [-9.625, 1.099, -7.504], [-5.783, 7.763, -7.491], [-1.919, 7.836, -7.451], [-7.655, 4.406, -7.421], [-3.856, 4.459, -7.409], [-7.687, -2.213, -7.405], [-7.693, -2.221, -5.104], [-9.616, 1.11, -5.104], [-5.77, 7.773, -5.104], [-5.77, 1.11, -5.104], [-7.693, 4.442, -5.104], [-1.923, 7.773, -5.104], [-1.923, 1.11, -5.104], [-3.846, 4.442, -5.104], [-5.77, -1.11, -4.318], [-7.693, 2.221, -4.318], [-3.846, 8.883, -4.318], [-3.846, 2.221, -4.318], [-5.77, 5.552, -4.318], [-9.616, 5.552, -4.318], [-9.616, -1.11, -4.318], [-1.923, 5.552, -4.318], [-5.77, -1.11, -1.963], [-7.693, 2.221, -1.963], [-3.846, 8.883, -1.963], [-3.846, 2.221, -1.963], [-5.77, 5.552, -1.963], [-9.616, 5.552, -1.963], [-9.616, -1.11, -1.963], [-1.923, 5.552, -1.963], [-3.846, 0.0, -1.178], [-5.77, 3.331, -1.178], [-1.923, 9.993, -1.178], [-1.923, 3.331, -1.178], [-3.846, 6.662, -1.178], [-7.693, 6.662, -1.178], [-7.693, 0.0, -1.178], [-9.616, 3.331, -1.178], [-3.846, 0.0, 1.178], [-5.77, 3.331, 1.178], [-1.923, 9.993, 1.178], [-1.923, 3.331, 1.178], [-3.846, 6.662, 1.178], [-7.693, 6.662, 1.178], [-7.693, 0.0, 1.178], [-9.616, 3.331, 1.178], [-1.923, 1.11, 1.963], [-3.846, 4.442, 1.963], [-7.693, -2.221, 1.963], [-9.616, 1.11, 1.963], [-1.923, 7.773, 1.963], [-5.77, 7.773, 1.963], [-5.77, 1.11, 1.963], [-7.693, 4.442, 1.963], [-1.923, 1.11, 4.318], [-3.846, 4.442, 4.318], [-7.693, -2.221, 4.318], [-9.616, 1.11, 4.318], [-1.923, 7.773, 4.318], [-5.77, 7.773, 4.318], [-5.77, 1.11, 4.318], [-7.693, 4.442, 4.318], [-9.616, -1.11, 5.104], [-1.923, 5.552, 5.104], [-5.77, -1.11, 5.104], [-7.693, 2.221, 5.104], [-9.616, 5.552, 5.104], [-3.846, 8.883, 5.104], [-3.846, 2.221, 5.104], [-5.77, 5.552, 5.104], [-9.627, -1.106, 7.447], [-3.864, 8.872, 7.45], [-3.882, 2.217, 7.461], [-9.588, 5.548, 7.456], [-7.669, 2.219, 7.47], [-5.815, -1.126, 7.466], [-1.956, 5.562, 7.478], [-5.736, 5.551, 7.48], [-11.534, 6.653, 8.151], [-3.883, -0.014, 8.192], [-1.947, 3.324, 8.22], [-9.614, 3.31, 8.232], [-7.66, 6.642, 8.27], [-7.739, 0.012, 8.28], [-5.772, 3.342, 8.309], [-3.842, 6.69, 8.341], [-9.543, -3.281, 10.461], [-3.936, -0.006, 10.518], [-2.003, 3.393, 10.562], [-9.601, 3.346, 10.559], [-7.783, 0.082, 10.651], [-7.643, 6.612, 10.634], [-5.768, 3.323, 10.689], [-3.738, 6.716, 10.746], [-1.941, 1.021, 11.172], [-7.635, -2.174, 11.266], [-5.767, 7.825, 11.433], [-5.828, 1.081, 11.504], [-1.841, 7.966, 11.537], [-3.876, 4.475, 11.582], [-7.626, 4.436, 11.617], [-9.762, 0.937, 11.755], [-9.585, 3.407, 12.957], [-2.259, 2.699, 13.033], [-4.684, -1.26, 13.455], [-7.626, -2.564, 13.499], [-1.402, 0.456, 13.603], [-4.581, 2.322, 13.787], [-2.295, 6.588, 13.818], [-6.019, 5.815, 13.764], [-8.373, 1.458, 13.784], [-6.198, 0.476, 14.053], [-11.115, 5.578, 14.07], [-6.893, 3.437, 14.138], [-4.487, 7.695, 14.112], [-3.88, 4.67, 14.182], [-9.408, -0.984, 14.208], [-1.062, 4.685, 14.551], [-8.303, 5.718, 14.584], [-3.482, 0.4, 14.715], [-6.944, 8.083, 15.787], [-9.521, 3.565, 15.809], [-2.426, 2.567, 15.9], [-7.667, -1.976, 16.066], [-5.176, 2.478, 16.166], [-2.66, 6.872, 16.193], [-8.082, 1.213, 16.163], [-1.04, 0.114, 16.15], [-5.599, 5.699, 16.155], [-7.251, 3.689, 16.521], [-4.662, 8.184, 16.479], [-9.751, -0.789, 16.576], [-10.519, 5.602, 16.495], [-6.06, 0.063, 16.575], [-3.57, 4.507, 16.674], [-8.19, 5.839, 17.274], [-3.707, 0.285, 17.349], [-1.149, 4.702, 17.297], [-5.964, 4.246, 18.506], [-3.42, 8.728, 18.538], [-8.506, -0.206, 18.555], [-10.666, 4.093, 18.555], [-6.161, -1.505, 18.57], [-3.614, 2.948, 18.63], [-8.513, 2.772, 18.534], [-5.892, 7.266, 18.546], [-1.415, 1.672, 18.569], [-8.704, -3.038, 18.546], [-6.14, 1.398, 18.624], [-3.575, 5.872, 18.658], [-8.182, 5.828, 19.858], [-3.687, 0.25, 19.923], [-1.131, 4.713, 19.846], [-7.214, 3.599, 20.436], [-4.606, 8.111, 20.583], [-9.749, -0.804, 20.526], [-10.516, 5.619, 20.598], [-6.031, 0.01, 20.608], [-3.446, 4.517, 20.694], [-7.657, -1.975, 21.041], [-5.146, 2.432, 21.053], [-2.555, 6.96, 21.032], [-5.582, 5.619, 20.866], [-1.055, 0.112, 20.992], [-8.138, 1.186, 20.993], [-9.471, 3.57, 21.306], [-6.849, 8.013, 21.392], [-2.414, 2.484, 21.324]]}, "structure_relaxed_in_r2scan": {"lattice_angstrom": [[-1.923, 9.993, 0.0], [-9.616, -3.331, 0.0], [-0.602, 1.567, 37.967]], "species": ["Mo", "Mo", "Mo", "Mo", "Mo", "Mo", "Mo", "Mo", "Mo", "P", "P", "P", "P", "P", "P", "Mo", "Mo", "Mo", "Mo", "Mo", "Mo", "Si", "Mo", "Mo", "Mo", "Mo", "Mo", "Mo", "Mo", "Mo", "Si", "Si", "Si", "Si", "Si", "Si", "Si", "Si", "Si", "Si", "Si", "Si", "Si", "Si", "Si", "Si", "Si", "Si", "Si", "Si", "Si", "Si", "Si", "Si", "Si", "Si", "Si", "Si", "Si", "Si", "Si", "Si", "Si", "Si", "Si", "Si", "Si", "Si", "Si", "Si", "Si", "Si", "Si", "Si", "Si", "Si", "Si", "Si", "Si", "Si", "Si", "Si", "Si", "Si", "Si", "Si", "Si", "Si", "Si", "Si", "Si", "Si", "Si", "Si", "Si", "Si", "Si", "Si", "Si", "Si", "Si", "Si", "Si", "Si", "Si", "Si", "Si", "Si", "Si", "Si", "Si", "Si", "Si", "Si", "Si", "Si", "Si", "Si", "Si", "Si", "Si", "Si", "Si", "Si", "Si", "Si", "Si", "Si", "Si", "Si", "Si", "Si", "Si", "Si", "Si", "Si", "Si", "Si", "Si", "Si", "Si", "Si", "Si", "Si", "Si", "Si", "Si", "Si", "Si", "Si", "Si", "Si", "Si", "Si", "Si", "Mo", "Mo", "P", "P", "P", "P", "P", "P", "P", "Mo", "Mo", "Mo", "Mo", "Mo", "Mo", "Mo", "Mo", "Mo", "Mo", "Mo", "Mo", "Mo", "Mo", "Mo", "Mo", "Mo", "Mo", "P", "P", "P", "P", "P", "P", "Mo", "Mo", "Mo", "Mo", "Mo", "Mo", "Mo", "Mo", "Mo", "Mo", "Mo", "Mo", "Mo", "Mo", "Mo", "Mo", "Mo", "Mo", "P", "P", "P", "P", "P", "P", "Mo", "Mo", "Mo", "Mo", "Mo", "Mo", "Mo", "Mo", "Mo"], "cartesian_positions_angstrom": [[-10.254, -0.071, -15.393], [-7.611, 4.291, -15.34], [-5.116, 8.82, -15.252], [-6.391, 1.815, -15.134], [-8.795, -2.429, -15.028], [-5.815, -1.255, -14.895], [-3.523, 3.067, -14.833], [-3.618, 6.496, -14.831], [-10.293, 4.374, -14.853], [-5.261, 4.668, -14.791], [-2.814, 8.846, -14.562], [-1.44, 5.379, -14.61], [-7.936, -0.065, -14.527], [-8.691, 6.327, -14.352], [-4.29, 0.791, -14.262], [-1.804, 1.04, -13.976], [-6.312, 6.49, -13.71], [-8.772, 2.063, -13.631], [-6.166, 3.415, -12.973], [-1.764, 3.737, -12.825], [-11.024, 6.159, -12.725], [-4.558, -1.389, -12.53], [-6.263, 0.537, -12.643], [-9.172, -0.832, -12.614], [-8.525, 4.67, -12.44], [-3.974, 8.263, -12.394], [-4.05, 5.066, -12.283], [-6.902, -2.298, -12.262], [-1.588, 6.605, -12.413], [-3.854, 2.058, -12.147], [-1.524, 1.025, -11.588], [-6.27, 5.609, -11.421], [-7.656, 2.366, -11.336], [-9.784, 1.388, -11.295], [-3.52, -0.065, -10.79], [-7.618, -0.286, -10.671], [-2.146, 8.451, -10.631], [-8.923, -2.482, -10.588], [-5.248, 3.303, -10.588], [-2.712, 3.657, -10.548], [-3.715, 6.64, -10.5], [-9.676, 3.75, -10.443], [-8.204, 6.245, -10.396], [-3.831, -0.056, -8.401], [-9.581, -3.277, -8.357], [-1.99, 3.37, -8.304], [-7.686, -0.024, -8.307], [-5.748, 3.337, -8.28], [-3.832, 6.675, -8.178], [-7.764, 6.606, -8.152], [-9.637, 3.367, -8.152], [-1.936, 1.11, -7.546], [-5.739, 1.085, -7.528], [-9.631, 1.1, -7.514], [-5.799, 7.765, -7.492], [-1.93, 7.85, -7.427], [-7.678, 4.404, -7.424], [-3.857, 4.454, -7.416], [-7.716, -2.206, -7.407], [-7.693, -2.221, -5.104], [-9.616, 1.11, -5.104], [-5.77, 7.773, -5.104], [-5.77, 1.11, -5.104], [-7.693, 4.442, -5.104], [-1.923, 7.773, -5.104], [-1.923, 1.11, -5.104], [-3.846, 4.442, -5.104], [-5.77, -1.11, -4.318], [-7.693, 2.221, -4.318], [-3.846, 8.883, -4.318], [-3.846, 2.221, -4.318], [-5.77, 5.552, -4.318], [-9.616, 5.552, -4.318], [-9.616, -1.11, -4.318], [-1.923, 5.552, -4.318], [-5.77, -1.11, -1.963], [-7.693, 2.221, -1.963], [-3.846, 8.883, -1.963], [-3.846, 2.221, -1.963], [-5.77, 5.552, -1.963], [-9.616, 5.552, -1.963], [-9.616, -1.11, -1.963], [-1.923, 5.552, -1.963], [-3.846, 0.0, -1.178], [-5.77, 3.331, -1.178], [-1.923, 9.993, -1.178], [-1.923, 3.331, -1.178], [-3.846, 6.662, -1.178], [-7.693, 6.662, -1.178], [-7.693, 0.0, -1.178], [-9.616, 3.331, -1.178], [-3.846, 0.0, 1.178], [-5.77, 3.331, 1.178], [-1.923, 9.993, 1.178], [-1.923, 3.331, 1.178], [-3.846, 6.662, 1.178], [-7.693, 6.662, 1.178], [-7.693, 0.0, 1.178], [-9.616, 3.331, 1.178], [-1.923, 1.11, 1.963], [-3.846, 4.442, 1.963], [-7.693, -2.221, 1.963], [-9.616, 1.11, 1.963], [-1.923, 7.773, 1.963], [-5.77, 7.773, 1.963], [-5.77, 1.11, 1.963], [-7.693, 4.442, 1.963], [-1.923, 1.11, 4.318], [-3.846, 4.442, 4.318], [-7.693, -2.221, 4.318], [-9.616, 1.11, 4.318], [-1.923, 7.773, 4.318], [-5.77, 7.773, 4.318], [-5.77, 1.11, 4.318], [-7.693, 4.442, 4.318], [-9.616, -1.11, 5.104], [-1.923, 5.552, 5.104], [-5.77, -1.11, 5.104], [-7.693, 2.221, 5.104], [-9.616, 5.552, 5.104], [-3.846, 8.883, 5.104], [-3.846, 2.221, 5.104], [-5.77, 5.552, 5.104], [-9.605, -1.116, 7.44], [-3.845, 8.851, 7.451], [-3.859, 2.187, 7.459], [-9.565, 5.527, 7.472], [-7.653, 2.189, 7.462], [-5.789, -1.154, 7.476], [-1.922, 5.53, 7.456], [-5.728, 5.522, 7.478], [-11.515, 6.642, 8.141], [-3.861, -0.041, 8.219], [-1.927, 3.301, 8.214], [-9.59, 3.275, 8.225], [-7.635, 6.618, 8.31], [-7.71, -0.017, 8.279], [-5.749, 3.303, 8.293], [-3.808, 6.647, 8.288], [-9.54, -3.283, 10.449], [-3.906, -0.07, 10.553], [-1.986, 3.338, 10.563], [-9.58, 3.288, 10.576], [-7.782, 0.039, 10.648], [-7.564, 6.582, 10.695], [-5.732, 3.247, 10.661], [-3.683, 6.653, 10.655], [-1.934, 1.015, 11.18], [-7.607, -2.218, 11.259], [-5.628, 7.766, 11.49], [-5.811, 1.014, 11.51], [-1.812, 7.938, 11.451], [-3.865, 4.441, 11.548], [-7.584, 4.36, 11.598], [-9.768, 0.912, 11.791], [-9.578, 3.458, 12.999], [-2.256, 2.707, 13.093], [-4.834, -1.302, 13.553], [-7.809, -2.579, 13.482], [-1.445, 0.396, 13.565], [-4.651, 2.343, 13.81], [-2.447, 6.586, 13.769], [-6.088, 5.812, 13.73], [-8.377, 1.449, 13.772], [-6.222, 0.523, 14.075], [-11.204, 5.475, 13.995], [-6.97, 3.51, 14.12], [-4.618, 7.754, 14.045], [-3.943, 4.663, 14.157], [-9.491, -0.923, 14.22], [-1.068, 4.812, 14.526], [-8.327, 5.913, 14.643], [-3.498, 0.42, 14.742], [-6.99, 8.178, 15.908], [-9.513, 3.668, 15.814], [-2.472, 2.644, 15.885], [-7.708, -1.907, 16.08], [-5.208, 2.514, 16.165], [-2.686, 6.953, 16.122], [-8.126, 1.308, 16.144], [-1.073, 0.234, 16.133], [-5.67, 5.742, 16.093], [-7.252, 3.719, 16.546], [-4.675, 8.228, 16.48], [-9.787, -0.692, 16.571], [-10.634, 5.653, 16.47], [-6.139, 0.157, 16.633], [-3.662, 4.572, 16.678], [-8.255, 5.872, 17.31], [-3.747, 0.36, 17.373], [-1.215, 4.782, 17.309], [-5.974, 4.328, 18.498], [-3.44, 8.783, 18.53], [-8.546, -0.154, 18.543], [-10.673, 4.156, 18.552], [-6.171, -1.449, 18.625], [-3.632, 2.995, 18.662], [-8.581, 2.798, 18.535], [-5.965, 7.306, 18.559], [-1.482, 1.733, 18.557], [-8.713, -2.977, 18.539], [-6.188, 1.481, 18.668], [-3.587, 5.945, 18.673], [-8.175, 5.852, 19.839], [-3.694, 0.296, 19.888], [-1.116, 4.786, 19.806], [-7.21, 3.614, 20.422], [-4.618, 8.149, 20.596], [-9.765, -0.753, 20.521], [-10.511, 5.717, 20.616], [-6.042, 0.074, 20.655], [-3.41, 4.629, 20.754], [-7.69, -1.9, 21.036], [-5.166, 2.489, 21.087], [-2.533, 7.094, 20.984], [-5.566, 5.636, 20.89], [-1.06, 0.166, 20.992], [-8.147, 1.238, 21.044], [-9.456, 3.673, 21.32], [-6.866, 8.056, 21.393], [-2.429, 2.54, 21.301]]}}, {"contact_face": "(110)", "contact_strains_percent": [6.8, -4.2], "area_angstrom2": 102.5, "formula": "Mo60P24Si129", "electron_barrier_eV": 0.62, "hole_barrier_eV": 0.5, "interface_energy_J_per_m2": 0.92, "rough_electron_barriers_at_the_semiconductors_upper_and_lower_faces_from_the_field_in_its_middle_eV": [0.71, 0.54], "k_mesh": [4, 2, 1], "largest_force_eV_per_angstrom": 0.111, "relaxation_settled": true, "thickest_mixed_layer_angstrom": 0.2, "contact_atoms": 84, "contact_atoms_over_3.6_angstrom_from_the_semiconductors": 49, "structure_from_the_learned_potential": {"lattice_angstrom": [[-7.693, 0.0, 0.0], [3.846, -13.324, 0.0], [-0.851, 0.944, 37.18]], "species": ["Mo", "Mo", "Mo", "Mo", "Mo", "Mo", "Mo", "Mo", "Mo", "Mo", "Mo", "Mo", "P", "Mo", "Mo", "Mo", "Mo", "Mo", "P", "P", "Mo", "P", "P", "P", "Mo", "Mo", "Mo", "Si", "Si", "Mo", "Si", "Si", "Si", "Si", "Si", "Si", "Si", "Si", "Si", "Si", "Si", "Si", "Si", "Si", "Si", "Si", "Si", "Si", "Si", "Si", "Si", "Si", "Si", "Si", "Si", "Si", "Si", "Si", "Si", "Si", "Si", "Si", "Si", "Si", "Si", "Si", "Si", "Si", "Si", "Si", "Si", "Si", "Si", "Si", "Si", "Si", "Si", "Si", "Si", "Si", "Si", "Si", "Si", "Si", "Si", "Si", "Si", "Si", "Si", "Si", "Si", "Si", "Si", "Si", "Si", "Si", "Si", "Si", "Si", "Si", "Si", "Si", "Si", "Si", "Si", "Si", "Si", "Si", "Si", "Si", "Si", "Si", "Si", "Si", "Si", "Si", "Si", "Si", "Si", "Si", "Si", "Si", "Si", "Si", "Si", "Si", "Si", "Si", "Si", "Si", "Si", "Si", "Si", "Si", "Si", "Si", "Si", "Si", "Si", "Si", "Si", "Si", "Si", "Si", "Si", "Si", "Si", "Si", "Si", "Si", "Si", "Si", "Si", "Si", "Si", "Si", "Mo", "Mo", "Si", "P", "P", "P", "P", "P", "Mo", "Mo", "P", "Mo", "Mo", "Mo", "Mo", "Mo", "Mo", "Mo", "Mo", "Mo", "Mo", "Mo", "Mo", "Mo", "Mo", "Mo", "Mo", "P", "P", "P", "P", "P", "P", "Mo", "Mo", "Mo", "Mo", "Mo", "Mo", "Mo", "Mo", "Mo", "Mo", "Mo", "Mo", "Mo", "Mo", "Mo", "Mo", "Mo", "Mo", "P", "P", "P", "P", "P", "P"], "cartesian_positions_angstrom": [[-3.531, -2.251, -16.228], [-1.052, -11.128, -16.176], [-2.261, -6.686, -16.138], [1.463, -12.742, -16.082], [-1.049, -3.893, -16.084], [0.162, -8.305, -16.003], [-5.716, -4.117, -15.888], [-3.221, -12.965, -15.814], [-4.501, -8.504, -15.785], [-7.084, -2.069, -14.566], [-4.5, -10.874, -14.503], [1.874, -6.451, -14.489], [-4.696, -2.607, -14.143], [-4.594, -0.204, -14.148], [-2.042, -9.021, -14.097], [-3.23, -4.588, -14.126], [-1.972, -1.78, -14.05], [0.447, -10.737, -13.967], [-3.47, -7.03, -13.962], [-2.097, -11.507, -13.94], [-0.798, -6.389, -13.897], [1.704, -12.706, -13.661], [0.555, -8.371, -13.574], [-0.799, -3.904, -13.587], [-6.056, -4.228, -12.926], [-3.717, -13.136, -12.886], [-4.85, -8.7, -12.739], [-6.045, -1.5, -12.179], [-3.483, -10.717, -11.996], [-3.802, -2.34, -11.943], [1.858, -6.573, -11.851], [-3.789, -4.809, -11.686], [-1.718, -7.798, -11.638], [-1.558, -1.194, -11.518], [0.155, -11.223, -11.473], [-0.113, -4.388, -11.154], [-1.661, -9.976, -10.681], [-3.719, -6.95, -10.677], [-3.621, -0.128, -10.639], [2.119, -10.258, -10.61], [3.17, -12.536, -10.541], [-5.672, -3.257, -10.534], [-0.031, -6.598, -10.506], [-1.941, -3.209, -10.424], [3.812, -13.23, -8.324], [-1.892, -9.996, -8.306], [-3.844, -6.72, -8.307], [-3.823, -0.019, -8.275], [1.969, -9.986, -8.265], [-5.78, -3.336, -8.198], [0.001, -6.698, -8.185], [-1.933, -3.332, -8.132], [-1.911, -12.212, -7.505], [-0.01, -2.159, -7.49], [-5.756, -5.582, -7.477], [0.026, -8.915, -7.464], [-3.807, -8.906, -7.459], [-1.934, -5.583, -7.458], [1.906, -12.192, -7.432], [-3.857, -2.21, -7.432], [0.0, -2.221, -5.104], [1.923, -12.214, -5.104], [0.0, -8.883, -5.104], [-3.846, -2.221, -5.104], [-1.923, -12.214, -5.104], [-3.846, -8.883, -5.104], [-5.77, -5.552, -5.104], [-1.923, -5.552, -5.104], [-5.77, -1.11, -4.318], [-3.846, -11.104, -4.318], [1.923, -7.773, -4.318], [-1.923, -1.11, -4.318], [0.0, -11.104, -4.318], [-1.923, -7.773, -4.318], [-3.846, -4.442, -4.318], [0.0, -4.442, -4.318], [-5.77, -1.11, -1.963], [-3.846, -11.104, -1.963], [1.923, -7.773, -1.963], [-1.923, -1.11, -1.963], [0.0, -11.104, -1.963], [-1.923, -7.773, -1.963], [-3.846, -4.442, -1.963], [0.0, -4.442, -1.963], [-3.846, 0.0, -1.178], [-1.923, -9.993, -1.178], [-3.846, -6.662, -1.178], [0.0, 0.0, -1.178], [1.923, -9.993, -1.178], [0.0, -6.662, -1.178], [-1.923, -3.331, -1.178], [-5.77, -3.331, -1.178], [-3.846, 0.0, 1.178], [-1.923, -9.993, 1.178], [-3.846, -6.662, 1.178], [0.0, 0.0, 1.178], [1.923, -9.993, 1.178], [0.0, -6.662, 1.178], [-1.923, -3.331, 1.178], [-5.77, -3.331, 1.178], [1.923, -12.214, 1.963], [0.0, -8.883, 1.963], [-1.923, -5.552, 1.963], [-1.923, -12.214, 1.963], [-3.846, -8.883, 1.963], [-5.77, -5.552, 1.963], [0.0, -2.221, 1.963], [-3.846, -2.221, 1.963], [1.923, -12.214, 4.318], [0.0, -8.883, 4.318], [-1.923, -5.552, 4.318], [-1.923, -12.214, 4.318], [-3.846, -8.883, 4.318], [-5.77, -5.552, 4.318], [0.0, -2.221, 4.318], [-3.846, -2.221, 4.318], [-3.846, -11.104, 5.104], [1.923, -7.773, 5.104], [0.0, -4.442, 5.104], [0.0, -11.104, 5.104], [-1.923, -7.773, 5.104], [-3.846, -4.442, 5.104], [-5.77, -1.11, 5.104], [-1.923, -1.11, 5.104], [-3.866, -4.446, 7.427], [1.93, -7.758, 7.456], [-3.833, -11.085, 7.462], [-1.91, -7.782, 7.462], [-0.04, -4.48, 7.462], [-5.788, -1.092, 7.472], [-1.924, -1.097, 7.474], [0.012, -11.117, 7.487], [-5.807, -3.34, 8.182], [-1.961, -3.335, 8.194], [-3.827, -6.648, 8.219], [1.946, -9.972, 8.241], [-1.912, -9.996, 8.273], [-3.857, -0.03, 8.295], [0.003, -6.69, 8.297], [-3.852, -13.288, 8.293], [-5.866, -3.414, 10.505], [-2.058, -3.395, 10.518], [-3.804, -6.569, 10.556], [1.982, -9.943, 10.59], [-1.886, -10.004, 10.631], [0.038, -6.761, 10.671], [-3.915, -0.138, 10.67], [-7.675, -0.005, 10.684], [-0.181, -2.252, 11.273], [1.846, -12.197, 11.297], [-1.824, -5.528, 11.44], [-3.761, -8.744, 11.474], [0.042, -8.98, 11.542], [-5.768, -5.607, 11.535], [-1.868, -12.192, 11.58], [-3.949, -2.385, 11.571], [-6.227, -3.285, 12.954], [-4.088, -12.222, 13.182], [2.185, -8.104, 13.322], [-3.06, -5.668, 13.529], [-0.915, -2.632, 13.628], [1.164, -11.656, 13.645], [-4.946, -1.374, 13.762], [-2.523, -10.343, 13.821], [0.109, -9.436, 14.14], [-5.401, -5.61, 14.101], [0.292, -7.039, 14.168], [-3.124, -8.028, 14.143], [-0.876, -4.987, 14.163], [-1.222, -12.341, 14.164], [-3.556, -3.32, 14.14], [-2.356, -0.68, 14.28], [-7.197, -0.981, 14.656], [2.812, -10.147, 14.678], [-6.576, -3.396, 15.759], [-5.563, -7.671, 15.938], [-4.128, -12.166, 16.034], [-3.141, -5.72, 16.069], [0.685, -11.722, 16.213], [-1.947, -10.134, 16.192], [-4.414, -1.26, 16.174], [-1.75, -2.873, 16.183], [-0.764, -7.373, 16.26], [-4.293, -3.667, 16.505], [-3.209, -8.113, 16.56], [-1.759, -12.529, 16.596], [-0.697, -4.953, 16.62], [0.499, -9.384, 16.688], [-1.989, -0.494, 16.655], [-6.023, -5.486, 17.238], [-4.793, -9.959, 17.401], [-7.266, -1.086, 17.34], [-3.22, -4.509, 18.536], [-2.022, -8.898, 18.607], [-4.503, -0.03, 18.595], [-0.266, -3.572, 18.664], [0.92, -8.003, 18.716], [2.256, -12.434, 18.702], [-5.355, -2.738, 18.552], [-4.136, -7.171, 18.614], [-2.843, -11.617, 18.617], [-1.127, -6.203, 18.695], [0.096, -10.654, 18.724], [-2.387, -1.815, 18.662], [-5.978, -5.494, 19.826], [-4.761, -9.934, 19.92], [-7.29, -1.063, 19.878], [-0.59, -4.928, 20.807], [0.636, -9.339, 20.826], [-1.909, -0.484, 20.739], [-4.29, -3.702, 20.55], [-3.093, -8.126, 20.635], [-1.791, -12.585, 20.614]]}, "structure_relaxed_in_r2scan": {"lattice_angstrom": [[-7.693, 0.0, 0.0], [3.846, -13.324, 0.0], [-1.189, 0.816, 37.261]], "species": ["Mo", "Mo", "Mo", "Mo", "Mo", "Mo", "Mo", "Mo", "Mo", "Mo", "Mo", "Mo", "P", "Mo", "Mo", "Mo", "Mo", "Mo", "P", "P", "Mo", "P", "P", "P", "Mo", "Mo", "Mo", "Si", "Si", "Mo", "Si", "Si", "Si", "Si", "Si", "Si", "Si", "Si", "Si", "Si", "Si", "Si", "Si", "Si", "Si", "Si", "Si", "Si", "Si", "Si", "Si", "Si", "Si", "Si", "Si", "Si", "Si", "Si", "Si", "Si", "Si", "Si", "Si", "Si", "Si", "Si", "Si", "Si", "Si", "Si", "Si", "Si", "Si", "Si", "Si", "Si", "Si", "Si", "Si", "Si", "Si", "Si", "Si", "Si", "Si", "Si", "Si", "Si", "Si", "Si", "Si", "Si", "Si", "Si", "Si", "Si", "Si", "Si", "Si", "Si", "Si", "Si", "Si", "Si", "Si", "Si", "Si", "Si", "Si", "Si", "Si", "Si", "Si", "Si", "Si", "Si", "Si", "Si", "Si", "Si", "Si", "Si", "Si", "Si", "Si", "Si", "Si", "Si", "Si", "Si", "Si", "Si", "Si", "Si", "Si", "Si", "Si", "Si", "Si", "Si", "Si", "Si", "Si", "Si", "Si", "Si", "Si", "Si", "Si", "Si", "Si", "Si", "Si", "Si", "Si", "Si", "Mo", "Mo", "Si", "P", "P", "P", "P", "P", "Mo", "Mo", "P", "Mo", "Mo", "Mo", "Mo", "Mo", "Mo", "Mo", "Mo", "Mo", "Mo", "Mo", "Mo", "Mo", "Mo", "Mo", "Mo", "P", "P", "P", "P", "P", "P", "Mo", "Mo", "Mo", "Mo", "Mo", "Mo", "Mo", "Mo", "Mo", "Mo", "Mo", "Mo", "Mo", "Mo", "Mo", "Mo", "Mo", "Mo", "P", "P", "P", "P", "P", "P"], "cartesian_positions_angstrom": [[-3.588, -2.266, -16.267], [-1.102, -11.126, -16.17], [-2.246, -6.677, -16.169], [1.426, -12.744, -16.09], [-1.078, -3.906, -16.076], [0.148, -8.347, -16.016], [-5.726, -4.101, -15.91], [-3.205, -12.946, -15.858], [-4.477, -8.488, -15.808], [-7.131, -2.109, -14.542], [-4.542, -10.914, -14.505], [1.819, -6.498, -14.446], [-4.746, -2.584, -14.158], [-4.663, -0.191, -14.22], [-2.081, -8.998, -14.067], [-3.285, -4.586, -14.134], [-2.048, -1.761, -14.053], [0.41, -10.737, -13.952], [-3.513, -7.014, -14.009], [-2.078, -11.46, -13.932], [-0.888, -6.377, -13.923], [1.631, -12.706, -13.652], [0.481, -8.372, -13.578], [-0.872, -3.934, -13.599], [-6.111, -4.254, -12.938], [-3.795, -13.149, -12.933], [-4.872, -8.716, -12.771], [-6.045, -1.406, -12.154], [-3.432, -10.665, -12.074], [-3.826, -2.313, -11.965], [1.795, -6.652, -11.814], [-3.812, -4.79, -11.692], [-1.78, -7.863, -11.632], [-1.567, -1.162, -11.474], [0.136, -11.246, -11.456], [-0.155, -4.408, -11.148], [-1.671, -10.018, -10.625], [-3.757, -6.927, -10.685], [-3.605, -0.123, -10.609], [2.12, -10.252, -10.652], [3.247, -12.494, -10.567], [-5.716, -3.296, -10.585], [-0.1, -6.619, -10.488], [-1.955, -3.187, -10.441], [3.815, -13.235, -8.34], [-1.901, -10.005, -8.269], [-3.852, -6.722, -8.309], [-3.809, -0.023, -8.263], [1.961, -9.992, -8.296], [-5.79, -3.339, -8.234], [-0.025, -6.708, -8.168], [-1.944, -3.331, -8.146], [-1.91, -12.226, -7.497], [-0.016, -2.161, -7.498], [-5.769, -5.582, -7.485], [0.028, -8.927, -7.455], [-3.828, -8.909, -7.457], [-1.956, -5.578, -7.458], [1.918, -12.192, -7.435], [-3.867, -2.216, -7.435], [0.0, -2.221, -5.104], [1.923, -12.214, -5.104], [0.0, -8.883, -5.104], [-3.846, -2.221, -5.104], [-1.923, -12.214, -5.104], [-3.846, -8.883, -5.104], [-5.77, -5.552, -5.104], [-1.923, -5.552, -5.104], [-5.77, -1.11, -4.318], [-3.846, -11.104, -4.318], [1.923, -7.773, -4.318], [-1.923, -1.11, -4.318], [0.0, -11.104, -4.318], [-1.923, -7.773, -4.318], [-3.846, -4.442, -4.318], [0.0, -4.442, -4.318], [-5.77, -1.11, -1.963], [-3.846, -11.104, -1.963], [1.923, -7.773, -1.963], [-1.923, -1.11, -1.963], [0.0, -11.104, -1.963], [-1.923, -7.773, -1.963], [-3.846, -4.442, -1.963], [0.0, -4.442, -1.963], [-3.846, 0.0, -1.178], [-1.923, -9.993, -1.178], [-3.846, -6.662, -1.178], [0.0, 0.0, -1.178], [1.923, -9.993, -1.178], [0.0, -6.662, -1.178], [-1.923, -3.331, -1.178], [-5.77, -3.331, -1.178], [-3.846, 0.0, 1.178], [-1.923, -9.993, 1.178], [-3.846, -6.662, 1.178], [0.0, 0.0, 1.178], [1.923, -9.993, 1.178], [0.0, -6.662, 1.178], [-1.923, -3.331, 1.178], [-5.77, -3.331, 1.178], [1.923, -12.214, 1.963], [0.0, -8.883, 1.963], [-1.923, -5.552, 1.963], [-1.923, -12.214, 1.963], [-3.846, -8.883, 1.963], [-5.77, -5.552, 1.963], [0.0, -2.221, 1.963], [-3.846, -2.221, 1.963], [1.923, -12.214, 4.318], [0.0, -8.883, 4.318], [-1.923, -5.552, 4.318], [-1.923, -12.214, 4.318], [-3.846, -8.883, 4.318], [-5.77, -5.552, 4.318], [0.0, -2.221, 4.318], [-3.846, -2.221, 4.318], [-3.846, -11.104, 5.104], [1.923, -7.773, 5.104], [0.0, -4.442, 5.104], [0.0, -11.104, 5.104], [-1.923, -7.773, 5.104], [-3.846, -4.442, 5.104], [-5.77, -1.11, 5.104], [-1.923, -1.11, 5.104], [-3.856, -4.436, 7.432], [1.944, -7.747, 7.462], [-3.843, -11.08, 7.458], [-1.926, -7.761, 7.465], [-0.012, -4.468, 7.457], [-5.788, -1.114, 7.471], [-1.915, -1.097, 7.466], [0.003, -11.105, 7.489], [-5.785, -3.352, 8.227], [-1.935, -3.334, 8.173], [-3.83, -6.62, 8.275], [1.938, -9.958, 8.256], [-1.926, -9.979, 8.267], [-3.856, -0.028, 8.261], [0.005, -6.686, 8.27], [-3.848, -13.285, 8.272], [-5.747, -3.358, 10.583], [-1.899, -3.377, 10.487], [-3.796, -6.499, 10.639], [1.963, -9.883, 10.612], [-1.932, -9.984, 10.624], [0.026, -6.726, 10.624], [-3.92, -0.135, 10.623], [-7.713, 0.031, 10.66], [-0.042, -2.225, 11.237], [1.797, -12.152, 11.244], [-1.752, -5.48, 11.522], [-3.779, -8.704, 11.506], [-0.007, -8.933, 11.542], [-5.833, -5.556, 11.563], [-1.907, -12.199, 11.517], [-3.794, -2.393, 11.501], [-6.678, -3.225, 13.263], [-4.371, -12.247, 13.27], [1.887, -8.167, 13.422], [-3.45, -5.711, 13.524], [-1.301, -2.695, 13.945], [0.88, -11.695, 13.696], [-5.098, -1.384, 13.701], [-2.78, -10.357, 13.802], [-0.222, -9.472, 14.139], [-5.759, -5.635, 14.154], [-0.054, -7.103, 14.198], [-3.415, -8.048, 14.146], [-1.287, -5.123, 14.181], [-1.445, -12.35, 14.076], [-3.748, -3.331, 14.025], [-2.61, -0.656, 14.43], [-7.41, -0.918, 14.632], [2.56, -10.256, 14.749], [-7.276, -3.444, 15.929], [-5.972, -7.756, 15.998], [-4.633, -12.295, 16.169], [-3.573, -5.796, 16.053], [0.314, -11.801, 16.234], [-2.349, -10.3, 16.185], [-4.855, -1.465, 16.129], [-2.209, -2.996, 16.28], [-1.118, -7.484, 16.286], [-4.904, -3.864, 16.362], [-3.597, -8.23, 16.574], [-2.202, -12.691, 16.478], [-1.263, -5.132, 16.776], [0.076, -9.504, 16.744], [-2.548, -0.639, 16.811], [-6.58, -5.647, 17.339], [-5.239, -10.021, 17.444], [-7.668, -1.204, 17.386], [-3.624, -4.604, 18.489], [-2.337, -9.009, 18.605], [-4.877, -0.107, 18.532], [-0.68, -3.713, 18.8], [0.531, -8.118, 18.77], [1.864, -12.576, 18.794], [-5.709, -2.855, 18.544], [-4.486, -7.251, 18.644], [-3.183, -11.736, 18.606], [-1.551, -6.345, 18.881], [-0.3, -10.785, 18.821], [-2.843, -1.942, 18.797], [-6.226, -5.584, 19.864], [-5.068, -10.034, 19.935], [-7.692, -1.184, 19.93], [-0.921, -5.077, 20.936], [0.315, -9.467, 20.92], [-2.265, -0.603, 20.856], [-4.63, -3.832, 20.6], [-3.418, -8.245, 20.654], [-2.128, -12.729, 20.617]]}}], "notes_on_the_results": {"notes": ["the chemical potentials given are in the middle of the range that the two crystals allow; the search could add or remove atoms at those, as if from a reservoir, and the interface energy includes what that gained; had the two crystals been their only source, with pure elements left over, the same cells would give about 1.1 J/m², or less if those elements reacted in turn", "in 1 of its 4 cells the two crystals have mixed, so the interface isn't abrupt: the barrier there is that of the mixed layer found, and not of the contact's own crystal and face, and the interface energy includes the heat of that reaction, as far as this thin cell and short search let it go"]}, "run_times": ["structure search with the learned potential PET-MAD, 4 runs (150 to 221 atoms): 629 to 1,486 s each on 16 vCPUs (AMD EPYC).", "r²SCAN relaxation in our DFT code, 4 runs (150 to 221 atoms): 135 to 689 s each on 16 vCPUs (AMD EPYC).", "r²SCAN single point in our DFT code (167 atoms): 886 s on 16 vCPUs (AMD EPYC).", "r²SCAN single point in our DFT code, 2 runs (150 to 213 atoms): 172 to 175 s each on 16 vCPUs (AMD EPYC).", "r²SCAN single point in our DFT code (221 atoms): 149 s on 60 vCPUs (AMD EPYC)."]}